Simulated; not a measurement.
{"formula": "Sr3Cu4Si2", "space_group": "C2/m", "property": "orbital make-up of the electronic states", "method": {"name": "r²SCAN, with Löwdin's projections of the states", "program": "our DFT code", "known_error": "In our tests on 61 crystals, our DFT code and VASP agreed within 0.05 eV on a centre and 1 point on a share nine times in ten, but another choice of orbitals often changes a share by 10 to 60% of itself, and typically moves a centre by 0.1 eV, or by 0.3 for an early metal's d and 0.7 for a metal's p."}, "notes": ["Our DFT code projects the states on free atoms' orbitals, made orthogonal by Löwdin's method, and our own script averages over energy, so counts and shares are approximate.", "A shell's centre is the mean energy of the middle 80% of its filled states, over all its element's atoms, and its marks are the means around their 10% and 90% points. Its count includes its share of the bonds, so a formally empty shell has one too.", "Energies are from the Fermi level, and states are counted down to −12 eV, or −17 for Si 3p. A shell may have gaps between its marks, so its centre is a mean and needn't be a level. Weight in a distant band can pull a mark far out, and the centre too.", "Densities of states are of both spins, and are converged to about 5%, except beside narrow peaks and in dips. Those at the Fermi level are averaged over about 0.1 eV, so beside a steep edge they take in its tail.", "The rest of the states lies in shells that aren't named, such as most elements' outer s, or in no orbital, as between the atoms. Most metals' empty p shells aren't projected on, so their neighbours' counts and shares take in part of that weight.", "The empty d shell of Sr is projected on for the shares, and not for the counts.", "The d shell of Sr is wide enough to take in part of the neighbours' states, so its weight at the Fermi level can be too high."], "structure": {"cell": {"a": 10.892, "b": 4.2, "c": 8.518, "beta": 103.15}, "sites": [["Sr", "2a", 0, 0, 0], ["Sr", "4i", 0.377, 0, 0.619], ["Cu", "4i", 0.0911, 0, 0.6503], ["Cu", "4i", 0.2516, 0, 0.9216], ["Si", "4i", 0.3207, 0, 0.2153]], "relaxed_in": "r²SCAN", "starting_structure": "a calculated one from the Alexandria database"}, "values": {"filled_shells": {"Cu 3d": {"electrons_per_atom": 9.8, "centre_eV": -3.46, "lower_mark_eV": -4.4, "upper_mark_eV": -2.6}, "Si 3p": {"electrons_per_atom": 3.9, "centre_eV": -2.9, "lower_mark_eV": -5.5, "upper_mark_eV": -0.8}}, "states_at_the_fermi_level_per_eV_per_atom": 0.39, "mean_states_per_eV_per_atom_in_ranges_from_the_fermi_level": {"−1.5 to 0 eV": 0.41, "−0.3 to 0 eV": 0.33, "0 to 0.3 eV": 0.45, "0 to 1.5 eV": 0.55}, "shares_at_the_fermi_level_percent": {"Sr 4d": 48, "Si 3p": 19, "Cu 3d": 10, "the rest": 23}, "states_at_the_fermi_level_per_eV_per_atom_of_its_element": {"Sr 4d": 0.56, "Cu 3d": 0.088, "Si 3p": 0.34}}, "ground_state": {"method": "r²SCAN", "program": "our DFT code", "energy_above_hull_meV_per_atom": 45, "magnetic_order": "none"}, "notes_on_the_results": {"notes": ["Within 1.5 eV of the Fermi level the density of states, per eV and atom and averaged over about 0.1 eV, is highest (0.66) at +1.10 eV. Within 1.5 eV of the Fermi level it is lowest (0.25) at −0.40 eV."]}, "run_times": {"this_property": ["Our DFT code, r²SCAN single point with density of states, 2 runs (9 atoms, 405 k-points, 2,312-point k-mesh for the density of states): 47 to 49 s each on 16 vCPUs (AMD EPYC).", "Of these, the runs added for the analysis of the shells (methods run: r²SCAN) used 13 vCPU-minutes.", "Of these, the runs added for the analysis of the Fermi level (methods run: r²SCAN) used 13 vCPU-minutes.", "A calculation may also rest on runs that weren't added for it."]}}